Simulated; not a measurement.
{"formula": "NaLiTl2F8", "space_group": "P2/m", "property": "spin–orbit splittings at the band edges", "method": {"name": "r²SCAN with spin–orbit coupling", "program": "dft", "known_error": "In our tests on 11 semiconductors with no atom heavier than tellurium, r²SCAN's split-off energies were typically 5% under the measured ones (in Carrier and Wei, arXiv:cond-mat/0403409), while its gaps are usually too narrow, and its spin splittings have had only one test against measurement (Sakano et al., arXiv:1205.3005)."}, "notes": ["The bands, and so the gap, were made self-consistent with spin–orbit coupling, with no atom moved.", "The crystal has an inversion, which with time reversal keeps every level twofold, so no band's spins are split.", "Coordinates of k are in the reciprocal axes of the conventional cell.", "The remaining notes are on the crystal's structure and ground state.", "The gap of a halide in r²SCAN is typically 25 to 35% too narrow, by our tests."], "values": {"r²SCAN_gap_without_the_coupling_eV": 2.82, "r²SCAN_gap_with_the_coupling_eV": 2.84, "valence_top_at": "zone-boundary point k = (0, 0.5, 0)", "conduction_bottom_at": "Γ", "valence_spin_splitting_meV": 0, "valence_spin_splitting_coefficient_α_eV_Å": 0, "conduction_spin_splitting_meV": 0, "conduction_spin_splitting_coefficient_α_eV_Å": 0}, "structure": {"cell": {"a": 5.367, "b": 3.754, "c": 7.457, "beta": 94.67}, "sites": [["Na", "1a", 0, 0, 0], ["Li", "1c", 0, 0, 0.5], ["Tl", "2n", 0.4629, 0.5, 0.7449], ["F", "2m", 0.2013, 0, 0.7239], ["F", "2m", 0.3172, 0, 0.2366], ["F", "2n", 0.253, 0.5, 0.4751], ["F", "2n", 0.26, 0.5, 0.9892]], "relaxed_in": "r²SCAN", "starting_structure": "a calculated one from the Alexandria database"}, "ground_state": {"method": "r²SCAN", "program": "dft", "energy_above_hull_meV_per_atom": 34, "magnetic_order": "none"}, "notes_on_the_results": {"notes": ["Without the coupling, neither edge is a threefold level that lies clear of the other bands, so no split-off energy is given."]}, "run_times": {"this_property": ["r²SCAN+SOC single point with band energies (12 atoms, 60 k-points, with a search for the band edges over many further k-points): 10 s on 16 vCPUs (Intel Xeon)."]}}